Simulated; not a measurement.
{"formula": "LiGdSe2", "space_group": "I4_1/amd", "property": "band gap", "method": {"name": "HSE06, without phonons or spin–orbit coupling", "program": "dft", "known_error": "In our tests on 150 semiconductors to which it gave 1 to 4 eV, HSE06 missed the measured gap by 0.3 eV on average, and was up to about 1 eV too narrow in ionic ones."}, "notes": ["Whether the gap is direct is judged in the zone of the magnetic cell, which is twice as large as the crystal's primitive cell and folds its bands.", "HSE06 with spin–orbit coupling isn't set up here for magnets.", "The remaining notes are on the crystal's structure and ground state.", "r²SCAN can choose the wrong magnetic order, or give one to a crystal that really has none."], "structure": {"origin_choice": 2, "cell": {"a": 5.728, "c": 11.692}, "sites": [["Li", "4a", 0, 0.75, 0.125], ["Gd", "4b", 0, 0.25, 0.375], ["Se", "8e", 0, 0.25, 0.1289]], "relaxed_in": "r²SCAN", "starting_structure": "a calculated one from the Alexandria database"}, "values": {"band_gap_eV": 2.43, "gap_type": "direct", "least_direct_gap_eV": 2.43, "band_gap_with_spin_orbit_eV": null}, "ground_state": {"method": "r²SCAN", "program": "dft", "energy_above_hull_meV_per_atom": 11, "band_gap_eV": 2.09, "magnetic_order": "antiferromagnetic"}, "notes_on_the_results": {"notes": ["The remaining notes are on the crystal's structure and ground state.", "The crystal lies 11 meV per atom above another structure of this formula, one from the Materials Project in space group R-3m."]}, "run_times": {"this_property": ["HSE06 single point with band energies (16 atoms, 3×3×3 k-mesh, bands at 7 k-points, spin-polarised): 83 s on 16 vCPUs (Intel Xeon).", "PBEsol+U single point (16 atoms, 8 k-points, spin-polarised): 17 s on 4 vCPUs (Intel Xeon).", "HSE06 single point (16 atoms, 3×3×3 k-mesh, spin-polarised): 53 s on 16 vCPUs (Intel Xeon).", "Together these used 37 vCPU-minutes."]}}